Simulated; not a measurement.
{"formula": "Yb2Si5N8", "space_group": "Cc", "property": "effective masses", "method": {"name": "r²SCAN without spin–orbit coupling or phonons, as the bare bands' conductivity masses, averaged over each edge's carriers at 300 K", "program": "The DFT code and BoltzTraP2 26.3.1"}, "notes": ["A carrier's mass is the harmonic mean over directions.", "The distance to the next band is the least at one k-point, among the states within 0.1 eV of the edge.", "A density-of-states mass gives the effective density of states at 300 K, and can lie under the conductivity mass where a band isn't parabolic.", "Spin–orbit coupling on its heavy atoms can change the masses markedly.", "Values are capped at 50 mₑ. A heavier mass is only rough, and the interpolation's noise can make it far too light.", "r²SCAN puts ytterbium's filled 4f states too high, so the holes here may be theirs where a real crystal's aren't.", "Coordinates of k are in the reciprocal axes of the conventional cell.", "The remaining notes are on the crystal's structure and ground state.", "r²SCAN binds trivalent Yb too weakly, by about 0.6 eV for each Yb atom beyond its usual error, and divalent YbCl₂ by 0.4, in our tests against measurement.", "r²SCAN puts ytterbium's filled 4f states too high, so the real gap may be much wider than r²SCAN's.", "The ground state's two gaps alone don't show whether spin–orbit coupling has inverted the bands.", "With spin–orbit coupling a gap in r²SCAN is usually too narrow, unless the bands are inverted, so it needn't be nearer the real one than the gap without."], "caution": "Some of these results are doubtful; see the notes after them.", "structure": {"cell": {"a": 14.369, "b": 5.596, "c": 9.671, "beta": 112.22}, "sites": [["Yb", "4a", 0, 0.2354, 0], ["Yb", "4a", 0.109, 0.2462, 0.6986], ["Si", "4a", 0.0564, 0.1973, 0.3513], ["Si", "4a", 0.2535, 0.0035, 0.0607], ["Si", "4a", 0.2543, 0.2902, 0.3145], ["Si", "4a", 0.3543, 0.4985, 0.1239], ["Si", "4a", 0.3611, 0.2081, 0.8664], ["N", "4a", 0.128, 0.0113, 0.4944], ["N", "4a", 0.1295, 0.3438, 0.2693], ["N", "4a", 0.2929, 0.0156, 0.4119], ["N", "4a", 0.2943, 0.2588, 0.1669], ["N", "4a", 0.3028, 0.2469, 0.6736], ["N", "4a", 0.333, 0.4873, 0.9327], ["N", "4a", 0.4798, 0.4966, 0.7166], ["N", "4a", 0.4857, 0.1391, 0.9296]], "relaxed_in": "r²SCAN", "starting_structure": "a guess, made by putting other elements into another crystal's structure, and relaxing or resizing it with learned potentials"}, "values": {"electron_mass_mₑ": 0.66, "electron_masses_by_direction_mₑ": {"along [10−1]": 0.62, "along b": 0.67, "at 24° from [101]": 0.7}, "electron_density_of_states_mass_mₑ": 0.66, "effective_density_of_conduction_states_at_300_K_per_cm3": 1.4e+19, "conduction_bottom_at": "Γ", "distance_to_the_next_conduction_band_eV": 0.63, "hole_mass_mₑ": "over 50", "hole_masses_by_direction_mₑ": {"at 11° from the normal to the ab plane": "over 50", "along b": "over 50", "at 11° from a": "over 50"}, "hole_density_of_states_mass_mₑ": 44, "effective_density_of_valence_states_at_300_K_per_cm3": 7.4e+21, "valence_top_at": "zone-boundary point k = (1, 0, 0)", "distance_to_the_next_valence_band_eV": 0.0}, "ground_state": {"method": "r²SCAN", "program": "dft", "energy_above_hull_meV_per_atom": 1, "magnetic_order": "none"}, "notes_on_the_results": {"notes": ["Holes, whose edge lies at the zone-boundary point k = (1, 0, 0): 180 mₑ at 11° from the normal to the ab plane, 320 along b and 430 at 11° from a, with a harmonic mean of 270. Their density-of-states mass, with all bands and valleys, is 44.4 mₑ. At the edge's own wavevector, the next band lies 0.04 eV lower. Among the states within 0.1 eV of the edge, that vertical distance falls to zero.", "The gap of these bands, 0.35 eV, is well under HSE06's, 2.16, so their edges may be other states than the real ones, or have other shapes.", "A check of the slopes at some points suggests that the interpolation makes the holes about 8% too heavy.", "The remaining notes are on the crystal's structure and ground state.", "Learned potentials relaxed some other structures of this formula and put them higher, and DFT didn't calculate them, so one may still be lower."], "on_the_method": {"known_error": "We have no test on bands as narrow as its holes', whose masses depend strongly on the functional, and whose real carriers often hop as small polarons."}}, "run_times": {"this_property": ["r²SCAN single point with band energies, 5 runs (30 atoms, 72 k-points): from 53 s to 2.5 min (both of those: bands at 320 k-points) on 16 vCPUs, summing to 7.2 min.", "BoltzTraP2, band interpolation and Boltzmann transport (30 atoms, 29 bands, 243 irreducible k-points): 14 s on 4 vCPUs (AMD EPYC).", "Together these used 1.9 vCPU-hours."]}}